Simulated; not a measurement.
{"series": "SiClCH3*, on the clean faces of conductors", "what_changes": "the face", "about": "These values are gathered from the members' own records, and the series may have further members that aren't given here. A pair of members is compared in the methods that have both. The methods disagree on it if two put it in opposite orders, each by more than any stated margin, and it's otherwise too close to tell if one is within that margin. Signs are counted likewise. A percentage is null where the mean size is within the margin. Agreement between methods doesn't show that they're right.", "quantities": [{"quantity": "the energy of CH4(g) + SiH4(g) + HCl(g) → SiClCH3* + 3 H2(g), in eV", "methods_and_checks": ["Plane-wave PAW DFT. rev-vdW-DF2 made the structures and vibrations, from starts that learned potentials proposed, and r²SCAN+rVV10, optB88-vdW and RPBE are single points on those structures. optB88-vdW is close kin to rev-vdW-DF2, so their agreement shows little, and RPBE has no dispersion, so it binds large fragments too weakly. A star marks what is adsorbed. Each fragment is alone in its cell on a clean face, where a film that grows is crowded and rough. Energies are electronic, with no zero-point energy unless they say so. Against 9 binding energies of H, O and small molecules on Ru, Rh and Ir, derived from measurements, the mean absolute error was 0.33 eV (29% of the mean size) in rev-vdW-DF2, 0.49 (43%) in r²SCAN+rVV10, 0.33 (29%) in optB88-vdW and 0.29 (25%) in RPBE. In rev-vdW-DF2, all of them were too strong. RPBE's error is mostly that of NH₃ and two alkanes, which it binds too weakly or not at all. In rev-vdW-DF2, 7 differences between them of over 0.2 eV (0.61 on average) were 25% off, and 100% had the right sign. So rev-vdW-DF2 missed our pass mark (0.2 eV and 25%, with differences under 50% off and 85% right in sign). Trends between faces are barely tested. No measured case had a halogen, a precursor or a large ligand, or was on Mo or a compound."], "members": [{"member": "C49-TiSi₂(021)", "rev-vdW-DF2": -1.35, "r²SCAN+rVV10": -1.44, "optB88-vdW": -1.33, "RPBE": -0.57}, {"member": "C54-TiSi₂(111)", "rev-vdW-DF2": -1.14, "r²SCAN+rVV10": -1.12, "optB88-vdW": -1.11, "RPBE": -0.33}, {"member": "C54-TiSi₂(131)", "rev-vdW-DF2": -1.83, "r²SCAN+rVV10": -1.8, "optB88-vdW": -1.81, "RPBE": -0.89}, {"member": "Co(0001)", "rev-vdW-DF2": -1.9, "r²SCAN+rVV10": -1.87, "optB88-vdW": -1.86, "RPBE": -0.87}, {"member": "CoSi(100)", "rev-vdW-DF2": -1.65, "r²SCAN+rVV10": -1.8, "optB88-vdW": -1.54, "RPBE": -0.65}, {"member": "CoSi₂(110)", "rev-vdW-DF2": -1.41, "r²SCAN+rVV10": -1.53, "optB88-vdW": -1.41, "RPBE": -0.6}, {"member": "CoSi₂(111)", "rev-vdW-DF2": -1.52, "r²SCAN+rVV10": -1.7, "optB88-vdW": -1.47, "RPBE": -0.73}, {"member": "CsCl-type RuSi(110)", "rev-vdW-DF2": -1.68, "r²SCAN+rVV10": -1.69, "optB88-vdW": -1.64, "RPBE": -0.82}, {"member": "Cu(111)", "rev-vdW-DF2": -1.03, "r²SCAN+rVV10": -1.21, "optB88-vdW": -1.03, "RPBE": -0.18}, {"member": "HfSi(210)", "note": "In DFT 2 of its 4 starts didn't stay whole, and the lowest of those became SiCH3* + Cl*, so this minimum may be a high and short-lived one, whose energy is no guide to how strongly the face binds it.", "rev-vdW-DF2": -1.66, "r²SCAN+rVV10": -1.63, "optB88-vdW": -1.65, "RPBE": -0.75}, {"member": "Ir(111)", "rev-vdW-DF2": -2.82, "r²SCAN+rVV10": -3.13, "optB88-vdW": -2.76, "RPBE": -1.77}, {"member": "IrSi(011)", "note": "In DFT 1 of its 5 starts didn't stay whole, and the lowest of those became SiCH3* + Cl*, so this minimum may be a high and short-lived one, whose energy is no guide to how strongly the face binds it.", "rev-vdW-DF2": -2.28, "r²SCAN+rVV10": -2.47, "optB88-vdW": -2.21, "RPBE": -1.34}, {"member": "MnP-type RhSi(011)", "note": "In DFT 1 of its 5 starts didn't stay whole, and the lowest of those became SiCH3* + Cl*, so this minimum may be a high and short-lived one, whose energy is no guide to how strongly the face binds it.", "rev-vdW-DF2": -1.88, "r²SCAN+rVV10": -1.95, "optB88-vdW": -1.85, "RPBE": -0.92}, {"member": "Mo(110)", "note": "In DFT 1 of its 5 starts didn't stay whole, and the lowest of those became SiCH3* + Cl*, so this minimum may be a high and short-lived one, whose energy is no guide to how strongly the face binds it.", "rev-vdW-DF2": -1.84, "r²SCAN+rVV10": -1.98, "optB88-vdW": -1.78, "RPBE": -0.98}, {"member": "Mo₃Si(110)", "rev-vdW-DF2": -1.6, "r²SCAN+rVV10": -1.58, "optB88-vdW": -1.57, "RPBE": -0.73}, {"member": "Mo₅Si₃(110)", "rev-vdW-DF2": -1.69, "r²SCAN+rVV10": -1.68, "optB88-vdW": -1.7, "RPBE": -0.81}, {"member": "NbSi₂(10-12)", "rev-vdW-DF2": -1.22, "r²SCAN+rVV10": -1.28, "optB88-vdW": -1.21, "RPBE": -0.47}, {"member": "Ni(111)", "rev-vdW-DF2": -2.08, "r²SCAN+rVV10": -2.16, "optB88-vdW": -2.05, "RPBE": -1.06}, {"member": "NiSi(010)", "rev-vdW-DF2": -1.82, "r²SCAN+rVV10": -2.04, "optB88-vdW": -1.81, "RPBE": -0.95}, {"member": "NiSi(111)", "rev-vdW-DF2": -1.59, "r²SCAN+rVV10": -1.68, "optB88-vdW": -1.61, "RPBE": -0.85}, {"member": "NiSi₂(111)", "rev-vdW-DF2": -0.94, "r²SCAN+rVV10": -0.93, "optB88-vdW": -0.97, "RPBE": -0.21}, {"member": "PtSi(011)", "rev-vdW-DF2": -1.31, "r²SCAN+rVV10": -1.33, "optB88-vdW": -1.33, "RPBE": -0.45}, {"member": "Ru(0001)", "rev-vdW-DF2": -2.56, "r²SCAN+rVV10": -2.77, "optB88-vdW": -2.49, "RPBE": -1.54}, {"member": "TaSi₂(10-12)", "rev-vdW-DF2": -1.22, "r²SCAN+rVV10": -1.26, "optB88-vdW": -1.22, "RPBE": -0.46}, {"member": "TiSi(210)", "rev-vdW-DF2": -1.48, "r²SCAN+rVV10": -1.41, "optB88-vdW": -1.46, "RPBE": -0.55}, {"member": "Ti₅Si₃(0001)", "note": "It has no spin in r²SCAN+rVV10, which would make the slab a stronger magnet. Its energy includes rev-vdW-DF2's change with spin less the clean slab's, of -0.01 eV. It had the program's warning on its electronic state: unconfirmed state. In DFT 1 of its 3 starts didn't stay whole, and the lowest of those became SiCH3* + Cl*, so this minimum may be a high and short-lived one, whose energy is no guide to how strongly the face binds it.", "rev-vdW-DF2": -2.37, "r²SCAN+rVV10": -2.38, "optB88-vdW": -2.32, "RPBE": -1.24}, {"member": "W(110)", "note": "In DFT 3 of its 4 starts didn't stay whole, and the lowest of those became SiCH3* + Cl*, so this minimum may be a high and short-lived one, whose energy is no guide to how strongly the face binds it.", "rev-vdW-DF2": -1.91, "r²SCAN+rVV10": -2.13, "optB88-vdW": -1.83, "RPBE": -1.05}, {"member": "ZrSi₂(021)", "rev-vdW-DF2": -1.53, "r²SCAN+rVV10": -1.61, "optB88-vdW": -1.5, "RPBE": -0.74}, {"member": "hexagonal MoSi₂(10-11)", "rev-vdW-DF2": -1.6, "r²SCAN+rVV10": -1.64, "optB88-vdW": -1.59, "RPBE": -0.7}, {"member": "tetragonal MoSi₂(110)", "rev-vdW-DF2": -1.71, "r²SCAN+rVV10": -1.76, "optB88-vdW": -1.66, "RPBE": -0.78}, {"member": "tetragonal MoSi₂(112)", "rev-vdW-DF2": -1.37, "r²SCAN+rVV10": -1.42, "optB88-vdW": -1.36, "RPBE": -0.52}, {"member": "tetragonal WSi₂(112)", "rev-vdW-DF2": -1.44, "r²SCAN+rVV10": -1.53, "optB88-vdW": -1.43, "RPBE": -0.58}, {"member": "δ-Ni₂Si(100)", "note": "In DFT 1 of its 5 starts didn't stay whole, and the lowest of those became SiCH3* + Cl*, so this minimum may be a high and short-lived one, whose energy is no guide to how strongly the face binds it.", "rev-vdW-DF2": -1.92, "r²SCAN+rVV10": -2.12, "optB88-vdW": -1.8, "RPBE": -0.95}], "agreement": {"margin": 0.05, "all methods but RPBE": {"on_each_member's_sign": {"agree": 33, "disagree": 0}, "on_each_pair's_order": {"agree": 449, "disagree": 14, "too_close_to_tell": 65}}, "all methods": {"on_each_member's_sign": {"agree": 33, "disagree": 0}, "on_each_pair's_order": {"agree": 436, "disagree": 20, "too_close_to_tell": 72}}, "r²SCAN+rVV10 against rev-vdW-DF2": {"on_each_member's_sign": {"agree": 33, "disagree": 0}, "on_each_pair's_order": {"agree": 461, "disagree": 9, "too_close_to_tell": 58}, "mean_difference": -0.0812, "mean_absolute_difference_as_percent_of_the_mean_size": 5.6, "mean_absolute_difference_in_changes_between_members_as_percent_of_their_mean_size": 23.0}, "optB88-vdW against rev-vdW-DF2": {"on_each_member's_sign": {"agree": 33, "disagree": 0}, "on_each_pair's_order": {"agree": 476, "disagree": 1, "too_close_to_tell": 51}, "mean_difference": 0.03, "mean_absolute_difference_as_percent_of_the_mean_size": 2.1, "mean_absolute_difference_in_changes_between_members_as_percent_of_their_mean_size": 8.4}, "RPBE against rev-vdW-DF2": {"on_each_member's_sign": {"agree": 33, "disagree": 0}, "on_each_pair's_order": {"agree": 455, "disagree": 8, "too_close_to_tell": 65}, "mean_difference": 0.888, "mean_absolute_difference_as_percent_of_the_mean_size": 53.0, "mean_absolute_difference_in_changes_between_members_as_percent_of_their_mean_size": 24.1}}}]}